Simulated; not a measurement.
{"material": "V₂H on diamond(001)", "family": "contacts to diamond", "design": {"semiconductor": "diamond", "face": "(001)", "contact": "V2H", "termination": null}, "name": "V₂H on diamond(001)", "semiconductor": "diamond", "semiconductor_face": "(001)", "contact": "V2H", "contact_structure": "relaxed from COD 2300580", "contact_space_group": "C2/m", "spin": "none, so any magnetic order is left out", "terminating_element": null, "segregated_element": null, "method": "Periodic cells of alternating semiconductor and contact, each with two interfaces and its own orientation of the contact, which takes the strain. The learned potential PET-MAD chose each cell's endings and arrangement. Our DFT code then relaxed all but the semiconductor's middle in r²SCAN (PAW, 480 eV). That build's own runs of the bulk crystals set its energies and levels against tables of the crystals' lattices, energies of formation and HSE06 band edges. Those tables and the comparison with measurements were made beforehand, with older builds of our DFT code. The potential searched cell 1 twice, on slabs with 6 and with 12 Å of the contact, and the first structure was kept unless the second was over 0.02 J/m² lower by that potential. A barrier joins r²SCAN's Fermi level to the bulk's HSE06 band edges through the electrostatic potential in that middle, with spin–orbit coupling in the valence edge. It and the interface energy are means of the cell's two interfaces. The interface energy is against the bulk semiconductor and the strained contact, whose strain energy is the learned potential's, at the chemical potentials given, which are in the middle of any range that is left free, and against the pure element for any added atoms. That with no reservoir has each cell at the potentials that favour it least, of those that the two crystals allow. A relaxation has settled once its forces are under 0.12 eV/Å and the next step promises under 0.03 eV, or once they are under 0.35 eV/Å and two steps have gained under 0.03 eV.", "check_against_measurements": {"summary": "This method failed its comparison with measurements on such contacts. Against published hole barriers of 38 contacts on bare or terminated diamond, it was 0.62 eV off (root mean square), and 0.31 eV too high on average. The difference between two contacts or terminations was 0.66 eV off, which ties with the 0.67 eV of predicting none. Compounds and interface energies are unchecked. That comparison came before terminated faces were made to keep their order, and a rerun of most of those cases was no better. The calculated gap is 5.30 eV, against a measured 5.47 (as quoted by Baumann and Nemanich, Journal of Applied Physics 83, 2072, 1998). So these values are this method's, and aren't known to be a real contact's.", "properties": {}}, "notes": ["every interface is clean and at 0 K; the search lets the outer 3 to 4 Å of each crystal mix, which for a reactive metal can take up most or all of the contact, as that may be only 11 Å thick", "the search is short and can miss the lowest arrangement, and the barriers have no image lowering or band bending", "the k-mesh is shifted to leave out the zone's centre, so states at a band's very edge aren't sampled; a negative barrier means that the Fermi level lies in the band, and its size is rough", "VASP supplied the band edges' small steps from the k-mesh to the true extrema, and the spin–orbit shift"], "electron_barrier_eV": 3.67, "hole_barrier_eV": 1.63, "hse06_band_gap_eV": 5.3, "interface_energy_J_per_m2": 3.03, "interface_energy_with_no_reservoir_J_per_m2": 3.28, "values_are": "means over the cells", "cells_without_a_result": 0, "barrier_standard_error_eV": 0.17, "barrier_standard_error_is": "from these cells' scatter", "chemical_potentials_against_the_elements_eV": {"C": 0.0, "V": -0.13, "H": -0.27}, "cells": [{"contact_face": "(001)", "contact_strains_percent": [4.0, -6.0], "area_angstrom2": 38.0, "formula": "C108H12V36", "electron_barrier_eV": 4.0, "hole_barrier_eV": 1.3, "interface_energy_J_per_m2": 2.99, "k_mesh": [6, 4, 1], "largest_force_eV_per_angstrom": 0.326, "relaxation_settled": true, "thickest_mixed_layer_angstrom": 0.0, "contact_atoms": 48, "contact_atoms_over_3.6_angstrom_from_the_semiconductors": 36, "structure_from_the_learned_potential": {"lattice_angstrom": [[5.035, 0.0, 0.0], [0.0, 7.553, 0.0], [0.119, 1.126, 29.324]], "species": ["V", "V", "V", "V", "V", "V", "V", "V", "V", "V", "V", "V", "C", "C", "C", "C", "C", "C", "C", "C", "C", "C", "C", "C", "C", "C", "C", "C", "C", "C", "C", "C", "C", "C", "C", "C", "C", "C", "C", "C", "C", "C", "C", "C", "C", "C", "C", "C", "C", "C", "C", "C", "C", "C", "C", "C", "C", "C", "C", "C", "C", "C", "C", "C", "C", "C", "C", "C", "C", "C", "C", "C", "C", "C", "C", "C", "C", "C", "C", "C", "C", "C", "C", "C", "C", "C", "C", "C", "C", "C", "C", "C", "C", "C", "C", "C", "C", "C", "C", "C", "C", "C", "C", "C", "C", "C", "C", "C", "C", "C", "C", "C", "C", "C", "C", "C", "C", "C", "C", "C", "V", "V", "V", "V", "V", "V", "V", "V", "V", "V", "V", "V", "H", "H", "H", "H", "H", "H", "V", "V", "V", "V", "V", "V", "V", "V", "V", "V", "V", "V", "H", "H", "H", "H", "H", "H"], "cartesian_positions_angstrom": [[2.07, 7.508, -11.673], [4.588, 7.508, -11.673], [0.418, 2.561, -11.662], [2.936, 2.561, -11.662], [3.756, 5.036, -11.594], [1.239, 5.036, -11.594], [1.272, 1.244, -9.675], [3.79, 1.243, -9.675], [2.836, 6.3, -9.457], [0.318, 6.301, -9.456], [4.772, 3.736, -9.429], [2.254, 3.736, -9.429], [1.267, 5.04, -8.028], [3.782, 5.039, -8.032], [1.219, 2.404, -7.983], [3.743, 2.405, -7.987], [1.299, 0.106, -7.985], [3.806, 0.106, -7.985], [2.529, 5.036, -7.157], [0.004, 5.042, -7.162], [5.008, 2.504, -7.136], [2.497, 2.506, -7.136], [2.538, 0.011, -7.13], [0.021, 0.012, -7.136], [2.514, 3.774, -6.234], [-0.007, 3.768, -6.236], [0.007, 6.297, -6.235], [2.527, 6.302, -6.236], [-0.0, 1.263, -6.202], [2.517, 1.258, -6.2], [3.771, 3.778, -5.349], [3.785, 6.295, -5.353], [1.263, 6.295, -5.352], [1.257, 3.782, -5.352], [3.777, 1.261, -5.332], [1.257, 1.258, -5.335], [3.778, 5.038, -4.46], [1.259, 5.038, -4.455], [3.774, 2.519, -4.447], [1.267, 2.522, -4.45], [3.778, 7.551, -4.449], [1.252, -0.004, -4.453], [2.518, 0.0, -3.561], [2.518, 2.518, -3.561], [2.518, 5.036, -3.561], [0.0, 0.0, -3.561], [0.0, 2.518, -3.561], [0.0, 5.036, -3.561], [2.518, 1.259, -2.67], [2.518, 3.777, -2.67], [2.518, 6.294, -2.67], [0.0, 1.259, -2.67], [0.0, 3.777, -2.67], [5.036, 6.294, -2.67], [3.777, 6.294, -1.78], [3.777, 1.259, -1.78], [3.777, 3.777, -1.78], [1.259, 6.294, -1.78], [1.259, 1.259, -1.78], [1.259, 3.777, -1.78], [3.777, 7.553, -0.89], [3.777, 2.518, -0.89], [3.777, 5.036, -0.89], [1.259, 7.553, -0.89], [1.259, 2.518, -0.89], [1.259, 5.036, -0.89], [0.0, 5.036, 0.0], [0.0, 0.0, 0.0], [0.0, 2.518, 0.0], [2.518, 5.036, 0.0], [2.518, 0.0, 0.0], [2.518, 2.518, 0.0], [0.0, 6.294, 0.89], [0.0, 1.259, 0.89], [0.0, 3.777, 0.89], [2.518, 6.294, 0.89], [2.518, 1.259, 0.89], [2.518, 3.777, 0.89], [1.259, 3.777, 1.78], [1.259, 6.294, 1.78], [1.259, 1.259, 1.78], [3.777, 3.777, 1.78], [3.777, 6.294, 1.78], [3.777, 1.259, 1.78], [1.259, 5.036, 2.67], [1.259, 7.553, 2.67], [1.259, 2.518, 2.67], [3.777, 5.036, 2.67], [3.777, 7.553, 2.67], [3.777, 2.518, 2.67], [2.518, 2.518, 3.561], [2.518, 5.036, 3.561], [2.518, 0.0, 3.561], [5.036, 2.518, 3.561], [5.036, 5.036, 3.561], [5.036, 0.0, 3.561], [2.515, 3.779, 4.448], [5.034, 3.777, 4.443], [2.523, 1.256, 4.46], [0.004, 1.261, 4.462], [2.506, 6.294, 4.466], [5.023, 6.293, 4.456], [1.256, 3.778, 5.317], [3.776, 3.77, 5.316], [1.244, 6.293, 5.342], [3.77, 6.287, 5.34], [1.263, 1.27, 5.352], [3.779, 1.264, 5.353], [3.76, 5.024, 6.243], [1.236, 5.026, 6.245], [1.282, 2.537, 6.25], [3.801, 2.526, 6.255], [1.258, 7.552, 6.276], [3.784, 7.549, 6.273], [5.005, 4.925, 7.1], [0.041, 2.63, 7.108], [2.553, 2.63, 7.106], [2.487, 4.927, 7.096], [0.0, 7.553, 7.146], [2.521, 7.554, 7.141], [4.079, 1.294, 8.564], [1.562, 1.294, 8.563], [0.956, 6.284, 8.572], [3.473, 6.284, 8.571], [5.037, 3.788, 8.797], [2.519, 3.789, 8.796], [0.036, 7.538, 10.699], [2.553, 7.538, 10.699], [0.862, 2.472, 10.803], [3.38, 2.472, 10.803], [4.227, 5.059, 10.82], [1.709, 5.059, 10.82], [1.441, 3.698, 11.928], [3.959, 3.699, 11.928], [4.782, 6.303, 11.941], [2.264, 6.303, 11.941], [0.591, 1.12, 11.927], [3.109, 1.12, 11.927], [0.156, 3.748, 13.198], [0.988, 6.256, 13.199], [1.823, 1.226, 13.182], [2.674, 3.748, 13.198], [3.506, 6.256, 13.199], [4.341, 1.226, 13.182], [1.933, 4.944, 15.295], [2.758, -0.102, 15.277], [3.59, 2.425, 15.256], [4.451, 4.944, 15.295], [0.24, -0.102, 15.277], [1.073, 2.425, 15.256], [2.688, 6.072, 16.418], [3.502, 1.051, 16.375], [4.394, 3.512, 16.372], [0.171, 6.072, 16.418], [0.985, 1.051, 16.375], [1.876, 3.512, 16.372]]}, "structure_relaxed_in_r2scan": {"lattice_angstrom": [[5.035, 0.0, 0.0], [0.0, 7.553, 0.0], [-0.08, 1.246, 29.343]], "species": ["V", "V", "V", "V", "V", "V", "V", "V", "V", "V", "V", "V", "C", "C", "C", "C", "C", "C", "C", "C", "C", "C", "C", "C", "C", "C", "C", "C", "C", "C", "C", "C", "C", "C", "C", "C", "C", "C", "C", "C", "C", "C", "C", "C", "C", "C", "C", "C", "C", "C", "C", "C", "C", "C", "C", "C", "C", "C", "C", "C", "C", "C", "C", "C", "C", "C", "C", "C", "C", "C", "C", "C", "C", "C", "C", "C", "C", "C", "C", "C", "C", "C", "C", "C", "C", "C", "C", "C", "C", "C", "C", "C", "C", "C", "C", "C", "C", "C", "C", "C", "C", "C", "C", "C", "C", "C", "C", "C", "C", "C", "C", "C", "C", "C", "C", "C", "C", "C", "C", "C", "V", "V", "V", "V", "V", "V", "V", "V", "V", "V", "V", "V", "H", "H", "H", "H", "H", "H", "V", "V", "V", "V", "V", "V", "V", "V", "V", "V", "V", "V", "H", "H", "H", "H", "H", "H"], "cartesian_positions_angstrom": [[2.147, 7.525, -11.703], [4.664, 7.525, -11.703], [0.417, 2.533, -11.686], [2.935, 2.533, -11.686], [3.793, 5.02, -11.644], [1.275, 5.02, -11.645], [1.296, 1.246, -9.663], [3.814, 1.246, -9.662], [2.958, 6.275, -9.574], [0.441, 6.274, -9.574], [4.686, 3.787, -9.541], [2.168, 3.787, -9.542], [1.259, 5.048, -8.031], [3.776, 5.047, -8.03], [1.232, 2.472, -8.002], [3.746, 2.474, -8.0], [1.268, 0.041, -7.99], [3.789, 0.041, -7.989], [2.515, 5.037, -7.158], [-0.002, 5.035, -7.158], [5.018, 2.52, -7.147], [2.497, 2.518, -7.145], [2.52, 0.004, -7.14], [0.003, 0.004, -7.137], [2.517, 3.775, -6.233], [-0.009, 3.776, -6.23], [0.004, 6.298, -6.232], [2.512, 6.298, -6.232], [-0.003, 1.262, -6.218], [2.513, 1.262, -6.217], [3.772, 3.784, -5.34], [3.774, 6.294, -5.354], [1.257, 6.29, -5.342], [1.255, 3.78, -5.352], [3.774, 1.256, -5.337], [1.255, 1.262, -5.335], [3.777, 5.045, -4.449], [1.26, 5.032, -4.449], [3.778, 2.52, -4.45], [1.258, 2.525, -4.45], [3.777, 7.547, -4.449], [1.26, -0.002, -4.448], [2.518, 0.0, -3.561], [2.518, 2.518, -3.561], [2.518, 5.036, -3.561], [0.0, 0.0, -3.561], [0.0, 2.518, -3.561], [0.0, 5.036, -3.561], [2.518, 1.259, -2.67], [2.518, 3.777, -2.67], [2.518, 6.294, -2.67], [0.0, 1.259, -2.67], [0.0, 3.777, -2.67], [5.036, 6.294, -2.67], [3.777, 6.294, -1.78], [3.777, 1.259, -1.78], [3.777, 3.777, -1.78], [1.259, 6.294, -1.78], [1.259, 1.259, -1.78], [1.259, 3.777, -1.78], [3.777, 7.553, -0.89], [3.777, 2.518, -0.89], [3.777, 5.036, -0.89], [1.259, 7.553, -0.89], [1.259, 2.518, -0.89], [1.259, 5.036, -0.89], [0.0, 5.036, 0.0], [0.0, 0.0, 0.0], [0.0, 2.518, 0.0], [2.518, 5.036, 0.0], [2.518, 0.0, 0.0], [2.518, 2.518, 0.0], [0.0, 6.294, 0.89], [0.0, 1.259, 0.89], [0.0, 3.777, 0.89], [2.518, 6.294, 0.89], [2.518, 1.259, 0.89], [2.518, 3.777, 0.89], [1.259, 3.777, 1.78], [1.259, 6.294, 1.78], [1.259, 1.259, 1.78], [3.777, 3.777, 1.78], [3.777, 6.294, 1.78], [3.777, 1.259, 1.78], [1.259, 5.036, 2.67], [1.259, 7.553, 2.67], [1.259, 2.518, 2.67], [3.777, 5.036, 2.67], [3.777, 7.553, 2.67], [3.777, 2.518, 2.67], [2.518, 2.518, 3.561], [2.518, 5.036, 3.561], [2.518, 0.0, 3.561], [5.036, 2.518, 3.561], [5.036, 5.036, 3.561], [5.036, 0.0, 3.561], [2.515, 3.778, 4.452], [5.032, 3.777, 4.453], [2.517, 1.256, 4.456], [-0.003, 1.257, 4.456], [2.516, 6.296, 4.455], [5.032, 6.295, 4.458], [1.257, 3.778, 5.331], [3.774, 3.776, 5.333], [1.258, 6.293, 5.341], [3.772, 6.294, 5.341], [1.258, 1.261, 5.339], [3.776, 1.26, 5.342], [3.761, 5.038, 6.253], [1.247, 5.037, 6.254], [1.263, 2.518, 6.249], [3.776, 2.517, 6.251], [1.257, 7.553, 6.265], [3.772, 7.551, 6.267], [5.014, 4.996, 7.108], [0.009, 2.551, 7.1], [2.526, 2.551, 7.103], [2.495, 4.997, 7.11], [-0.0, 7.562, 7.135], [2.517, 7.562, 7.137], [4.271, 1.235, 8.688], [1.753, 1.234, 8.689], [0.898, 6.301, 8.662], [3.416, 6.3, 8.662], [5.092, 3.768, 8.77], [2.573, 3.768, 8.771], [0.089, 7.514, 10.749], [2.606, 7.514, 10.749], [0.944, 2.469, 10.833], [3.462, 2.469, 10.833], [4.286, 5.02, 10.82], [1.769, 5.02, 10.82], [1.459, 3.706, 11.961], [3.976, 3.706, 11.961], [4.796, 6.259, 11.961], [2.278, 6.259, 11.961], [0.662, 1.107, 11.951], [3.18, 1.107, 11.951], [0.184, 3.745, 13.196], [1.012, 6.262, 13.204], [1.891, 1.238, 13.191], [2.702, 3.745, 13.196], [3.53, 6.262, 13.204], [4.408, 1.238, 13.192], [1.922, 4.997, 15.264], [2.759, -0.057, 15.257], [3.606, 2.474, 15.26], [4.44, 4.997, 15.264], [0.241, -0.057, 15.257], [1.088, 2.474, 15.26], [2.476, 6.188, 16.45], [3.348, 1.139, 16.409], [4.135, 3.675, 16.429], [-0.042, 6.188, 16.45], [0.83, 1.139, 16.409], [1.617, 3.675, 16.429]]}}, {"contact_face": "(11-1)", "contact_strains_percent": [4.2, -6.1], "area_angstrom2": 38.0, "formula": "C120H14V36", "electron_barrier_eV": 3.49, "hole_barrier_eV": 1.8, "interface_energy_J_per_m2": 3.03, "k_mesh": [6, 4, 1], "largest_force_eV_per_angstrom": 0.28, "relaxation_settled": true, "thickest_mixed_layer_angstrom": 0.0, "contact_atoms": 50, "contact_atoms_over_3.6_angstrom_from_the_semiconductors": 31, "structure_from_the_learned_potential": {"lattice_angstrom": [[-5.035, 0.0, 0.0], [-2.518, -7.553, 0.0], [3.238, 2.356, 31.021]], "species": ["V", "V", "V", "V", "V", "V", "H", "H", "H", "V", "V", "V", "V", "V", "V", "C", "C", "C", "C", "C", "C", "C", "C", "C", "C", "C", "C", "C", "C", "C", "C", "C", "C", "C", "C", "C", "C", "C", "C", "C", "C", "C", "C", "C", "C", "C", "C", "C", "C", "C", "C", "C", "C", "C", "C", "C", "C", "C", "C", "C", "C", "C", "C", "C", "C", "C", "C", "C", "C", "C", "C", "C", "C", "C", "C", "C", "C", "C", "C", "C", "C", "C", "C", "C", "C", "C", "C", "C", "C", "C", "C", "C", "C", "C", "C", "C", "C", "C", "C", "C", "C", "C", "C", "C", "C", "C", "C", "C", "C", "C", "C", "C", "C", "C", "C", "C", "C", "C", "C", "C", "C", "C", "C", "C", "C", "C", "C", "C", "C", "C", "C", "C", "C", "C", "C", "V", "V", "V", "V", "V", "V", "H", "H", "V", "V", "V", "V", "V", "V", "H", "H", "H", "V", "V", "V", "V", "V", "V", "H", "H", "H", "V", "V", "V", "V", "V", "V", "H", "H", "H"], "cartesian_positions_angstrom": [[-2.775, -5.068, -11.829], [-4.478, -0.0, -11.787], [-3.644, -2.587, -11.7], [-4.531, -7.55, -11.694], [-5.411, -4.988, -11.656], [-1.188, -2.554, -11.604], [-2.448, -1.52, -10.944], [-4.895, -1.536, -10.987], [-3.852, -4.324, -10.572], [-3.765, -6.294, -9.687], [-6.29, -6.306, -9.682], [-2.415, -3.857, -9.329], [-5.099, -1.169, -9.268], [-4.989, -3.861, -9.232], [-2.569, -1.152, -9.229], [-1.255, -2.532, -8.052], [-3.772, -2.534, -8.049], [-3.761, -5.175, -7.984], [-6.287, -5.168, -7.978], [-3.789, -7.431, -7.99], [-6.312, -7.44, -7.977], [-5.029, -2.519, -7.178], [-2.511, -2.52, -7.176], [-5.026, -5.048, -7.138], [-2.52, -5.044, -7.138], [-2.535, -7.539, -7.137], [-5.035, -7.551, -7.143], [-2.51, -1.256, -6.234], [-2.52, -3.781, -6.24], [-5.035, -3.78, -6.232], [-5.031, -1.257, -6.236], [-2.521, -6.286, -6.2], [-5.029, -6.3, -6.21], [-1.254, -1.262, -5.34], [-3.77, -3.771, -5.348], [-6.291, -6.294, -5.333], [-1.268, -3.769, -5.35], [-3.766, -1.262, -5.349], [-3.782, -6.296, -5.331], [-3.775, -2.516, -4.453], [-1.262, -2.517, -4.449], [-6.293, -7.557, -4.452], [-1.258, 0.001, -4.455], [-6.292, -5.034, -4.45], [-3.779, -5.034, -4.458], [-5.036, -5.036, -3.561], [-5.036, -2.518, -3.561], [-2.518, -5.036, -3.561], [-2.518, -2.518, -3.561], [-2.518, 0.0, -3.561], [0.0, 0.0, -3.561], [-5.036, -3.777, -2.67], [-5.036, -1.259, -2.67], [-2.518, -3.777, -2.67], [-2.518, -1.259, -2.67], [-5.036, -6.294, -2.67], [-2.518, -6.294, -2.67], [-3.777, -6.294, -1.78], [-3.777, -3.777, -1.78], [-6.294, -6.294, -1.78], [-6.294, -3.777, -1.78], [-1.259, -1.259, -1.78], [-3.777, -1.259, -1.78], [-3.777, -5.036, -0.89], [-3.777, -2.518, -0.89], [-6.294, -5.036, -0.89], [-1.259, -2.518, -0.89], [-1.259, 0.0, -0.89], [-3.777, 0.0, -0.89], [-2.518, -7.553, 0.0], [-2.518, -5.036, 0.0], [-5.036, -7.553, 0.0], [-5.036, -5.036, 0.0], [-5.036, -2.518, 0.0], [-2.518, -2.518, 0.0], [-2.518, -6.294, 0.89], [-2.518, -3.777, 0.89], [-5.036, -6.294, 0.89], [-5.036, -3.777, 0.89], [-5.036, -1.259, 0.89], [-2.518, -1.259, 0.89], [-3.777, -1.259, 1.78], [-6.294, -6.294, 1.78], [-1.259, -1.259, 1.78], [-3.777, -6.294, 1.78], [-3.777, -3.777, 1.78], [-1.259, -3.777, 1.78], [-6.294, -7.553, 2.67], [-6.294, -5.036, 2.67], [-3.777, -7.553, 2.67], [-3.777, -5.036, 2.67], [-3.777, -2.518, 2.67], [-1.259, -2.518, 2.67], [-2.518, -2.518, 3.561], [-5.036, -7.553, 3.561], [-5.036, -2.518, 3.561], [-2.518, -7.553, 3.561], [-2.518, -5.036, 3.561], [-5.036, -5.036, 3.561], [-5.042, -3.783, 4.442], [-2.52, -1.254, 4.444], [-2.517, -3.776, 4.44], [-5.041, -1.26, 4.449], [-2.516, -6.291, 4.448], [-5.035, -6.298, 4.45], [-1.264, -1.256, 5.333], [-3.778, -3.782, 5.329], [-6.297, -3.782, 5.331], [-3.777, -1.258, 5.337], [-6.297, -6.294, 5.339], [-3.775, -6.296, 5.34], [-1.262, -2.519, 6.216], [-3.78, -2.521, 6.22], [-3.773, -7.556, 6.234], [-6.299, -5.037, 6.23], [-3.781, -5.042, 6.229], [-3.776, 0.004, 6.232], [-5.036, -2.525, 7.094], [-2.521, -2.518, 7.094], [-5.04, -5.028, 7.125], [-2.526, -5.029, 7.118], [-5.035, -7.558, 7.121], [-7.547, -7.558, 7.116], [-5.045, -3.768, 8.028], [-2.535, -3.768, 8.03], [-2.501, -1.269, 8.027], [-5.018, -1.267, 8.024], [-2.524, -6.296, 8.057], [-5.043, -6.294, 8.058], [-3.803, -3.646, 8.874], [-1.273, -3.648, 8.87], [-1.233, -1.367, 8.873], [-3.75, -1.378, 8.875], [-3.785, -6.297, 8.93], [-6.302, -6.296, 8.934], [-2.568, -4.94, 10.113], [-4.9, -0.098, 10.222], [-5.147, -4.964, 10.241], [-2.385, -0.066, 10.251], [-1.267, -2.499, 10.566], [-3.792, -2.516, 10.584], [-2.605, -6.279, 11.298], [-3.692, -4.305, 11.387], [-6.295, -6.271, 12.446], [-3.035, -1.18, 12.521], [-2.137, -3.79, 12.53], [-3.916, -6.295, 12.551], [-0.57, -1.217, 12.63], [-4.774, -3.746, 12.714], [-2.284, -6.029, 13.864], [-3.153, -3.517, 13.936], [-3.938, -1.007, 14.004], [-1.549, -2.567, 14.749], [-4.904, -7.606, 14.72], [-5.735, -5.108, 14.728], [-4.177, -2.503, 14.926], [-2.511, -7.525, 14.864], [-3.325, -5.04, 14.89], [-1.764, -4.086, 15.69], [-2.59, -1.536, 15.721], [-5.956, -6.592, 15.692], [-0.998, -1.342, 16.979], [-4.309, -6.435, 16.985], [-5.189, -3.872, 16.96], [-3.62, -1.362, 17.167], [-6.945, -6.421, 17.155], [-2.775, -3.888, 17.139], [-1.206, -3.675, 18.361], [-1.843, -1.105, 18.509], [-5.39, -5.41, 17.873]]}, "structure_relaxed_in_r2scan": {"lattice_angstrom": [[-5.035, 0.0, 0.0], [-2.518, -7.553, 0.0], [3.151, 2.42, 30.974]], "species": ["V", "V", "V", "V", "V", "V", "H", "H", "H", "V", "V", "V", "V", "V", "V", "C", "C", "C", "C", "C", "C", "C", "C", "C", "C", "C", "C", "C", "C", "C", "C", "C", "C", "C", "C", "C", "C", "C", "C", "C", "C", "C", "C", "C", "C", "C", "C", "C", "C", "C", "C", "C", "C", "C", "C", "C", "C", "C", "C", "C", "C", "C", "C", "C", "C", "C", "C", "C", "C", "C", "C", "C", "C", "C", "C", "C", "C", "C", "C", "C", "C", "C", "C", "C", "C", "C", "C", "C", "C", "C", "C", "C", "C", "C", "C", "C", "C", "C", "C", "C", "C", "C", "C", "C", "C", "C", "C", "C", "C", "C", "C", "C", "C", "C", "C", "C", "C", "C", "C", "C", "C", "C", "C", "C", "C", "C", "C", "C", "C", "C", "C", "C", "C", "C", "C", "V", "V", "V", "V", "V", "V", "H", "H", "V", "V", "V", "V", "V", "V", "H", "H", "H", "V", "V", "V", "V", "V", "V", "H", "H", "H", "V", "V", "V", "V", "V", "V", "H", "H", "H"], "cartesian_positions_angstrom": [[-2.766, -5.065, -11.803], [-4.441, 0.033, -11.762], [-3.689, -2.566, -11.688], [-4.493, -7.513, -11.682], [-5.389, -4.974, -11.65], [-1.221, -2.527, -11.59], [-2.505, -1.472, -10.999], [-4.938, -1.497, -11.018], [-3.836, -4.144, -10.649], [-3.731, -6.289, -9.678], [-6.254, -6.295, -9.688], [-2.427, -3.823, -9.388], [-5.091, -1.175, -9.309], [-5.003, -3.819, -9.307], [-2.572, -1.178, -9.297], [-1.262, -2.523, -8.05], [-3.778, -2.519, -8.047], [-3.764, -5.114, -8.007], [-6.285, -5.122, -8.009], [-3.789, -7.462, -8.002], [-6.309, -7.462, -8.002], [-5.037, -2.52, -7.158], [-2.52, -2.519, -7.162], [-5.03, -5.037, -7.146], [-2.51, -5.04, -7.147], [-2.524, -7.55, -7.142], [-5.044, -7.552, -7.143], [-2.522, -1.256, -6.234], [-2.514, -3.782, -6.236], [-5.034, -3.783, -6.232], [-5.04, -1.253, -6.234], [-2.518, -6.293, -6.221], [-5.036, -6.294, -6.222], [-1.262, -1.26, -5.348], [-3.774, -3.777, -5.35], [-6.295, -6.294, -5.342], [-1.258, -3.776, -5.347], [-3.78, -1.261, -5.346], [-3.777, -6.295, -5.343], [-3.777, -2.521, -4.453], [-1.258, -2.517, -4.453], [-6.294, -7.554, -4.45], [-1.259, -0.002, -4.451], [-6.294, -5.034, -4.451], [-3.777, -5.035, -4.452], [-5.036, -5.036, -3.561], [-5.036, -2.518, -3.561], [-2.518, -5.036, -3.561], [-2.518, -2.518, -3.561], [-2.518, 0.0, -3.561], [0.0, 0.0, -3.561], [-5.036, -3.777, -2.67], [-5.036, -1.259, -2.67], [-2.518, -3.777, -2.67], [-2.518, -1.259, -2.67], [-5.036, -6.294, -2.67], [-2.518, -6.294, -2.67], [-3.777, -6.294, -1.78], [-3.777, -3.777, -1.78], [-6.294, -6.294, -1.78], [-6.294, -3.777, -1.78], [-1.259, -1.259, -1.78], [-3.777, -1.259, -1.78], [-3.777, -5.036, -0.89], [-3.777, -2.518, -0.89], [-6.294, -5.036, -0.89], [-1.259, -2.518, -0.89], [-1.259, 0.0, -0.89], [-3.777, 0.0, -0.89], [-2.518, -7.553, 0.0], [-2.518, -5.036, 0.0], [-5.036, -7.553, 0.0], [-5.036, -5.036, 0.0], [-5.036, -2.518, 0.0], [-2.518, -2.518, 0.0], [-2.518, -6.294, 0.89], [-2.518, -3.777, 0.89], [-5.036, -6.294, 0.89], [-5.036, -3.777, 0.89], [-5.036, -1.259, 0.89], [-2.518, -1.259, 0.89], [-3.777, -1.259, 1.78], [-6.294, -6.294, 1.78], [-1.259, -1.259, 1.78], [-3.777, -6.294, 1.78], [-3.777, -3.777, 1.78], [-1.259, -3.777, 1.78], [-6.294, -7.553, 2.67], [-6.294, -5.036, 2.67], [-3.777, -7.553, 2.67], [-3.777, -5.036, 2.67], [-3.777, -2.518, 2.67], [-1.259, -2.518, 2.67], [-2.518, -2.518, 3.561], [-5.036, -7.553, 3.561], [-5.036, -2.518, 3.561], [-2.518, -7.553, 3.561], [-2.518, -5.036, 3.561], [-5.036, -5.036, 3.561], [-5.035, -3.776, 4.448], [-2.522, -1.258, 4.447], [-2.523, -3.777, 4.45], [-5.034, -1.258, 4.451], [-2.514, -6.294, 4.451], [-5.036, -6.294, 4.452], [-1.262, -1.259, 5.332], [-3.78, -3.787, 5.341], [-6.296, -3.777, 5.334], [-3.776, -1.257, 5.341], [-6.294, -6.287, 5.344], [-3.774, -6.3, 5.34], [-1.256, -2.518, 6.229], [-3.773, -2.522, 6.229], [-3.776, -7.558, 6.237], [-6.297, -5.03, 6.24], [-3.78, -5.044, 6.241], [-3.775, 0.005, 6.234], [-5.032, -2.521, 7.106], [-2.514, -2.515, 7.107], [-5.041, -5.034, 7.126], [-2.521, -5.037, 7.125], [-5.034, -7.557, 7.123], [-7.55, -7.557, 7.122], [-5.045, -3.773, 8.032], [-2.528, -3.776, 8.031], [-2.506, -1.263, 8.03], [-5.024, -1.259, 8.027], [-2.517, -6.298, 8.052], [-5.036, -6.298, 8.05], [-3.795, -3.7, 8.895], [-1.273, -3.686, 8.894], [-1.241, -1.34, 8.889], [-3.754, -1.339, 8.888], [-3.78, -6.311, 8.935], [-6.29, -6.299, 8.942], [-2.556, -4.977, 10.161], [-4.95, -0.112, 10.212], [-5.129, -4.981, 10.256], [-2.428, -0.046, 10.28], [-1.291, -2.507, 10.572], [-3.82, -2.51, 10.55], [-2.607, -6.344, 11.312], [-3.72, -4.666, 11.531], [-6.295, -6.3, 12.446], [-3.042, -1.22, 12.5], [-2.167, -3.801, 12.5], [-3.909, -6.287, 12.542], [-0.586, -1.224, 12.608], [-4.793, -3.739, 12.667], [-2.357, -5.994, 13.802], [-3.208, -3.483, 13.875], [-4.045, -0.971, 13.907], [-1.581, -2.56, 14.708], [-4.948, -7.592, 14.709], [-5.771, -5.099, 14.701], [-4.214, -2.484, 14.878], [-2.546, -7.501, 14.859], [-3.36, -5.022, 14.871], [-1.774, -4.11, 15.724], [-2.619, -1.582, 15.737], [-5.987, -6.624, 15.713], [-1.05, -1.317, 16.956], [-4.377, -6.409, 16.978], [-5.235, -3.833, 16.932], [-3.683, -1.287, 17.133], [-7.009, -6.369, 17.119], [-2.843, -3.813, 17.116], [-1.231, -3.527, 18.308], [-2.002, -0.987, 18.391], [-5.517, -5.395, 17.8]]}}, {"contact_face": "(100)", "contact_strains_percent": [4.0, -6.1], "area_angstrom2": 38.0, "formula": "C108H15V36", "electron_barrier_eV": 3.51, "hole_barrier_eV": 1.79, "interface_energy_J_per_m2": 3.08, "rough_electron_barriers_at_the_semiconductors_upper_and_lower_faces_from_the_field_in_its_middle_eV": [3.45, 3.57], "k_mesh": [6, 4, 1], "largest_force_eV_per_angstrom": 0.288, "relaxation_settled": true, "thickest_mixed_layer_angstrom": 0.0, "contact_atoms": 51, "contact_atoms_over_3.6_angstrom_from_the_semiconductors": 29, "structure_from_the_learned_potential": {"lattice_angstrom": [[5.035, 0.0, 0.0], [0.0, 7.553, 0.0], [-0.42, 1.144, 29.256]], "species": ["V", "V", "V", "V", "V", "V", "H", "H", "H", "V", "V", "V", "V", "V", "V", "C", "C", "C", "C", "C", "C", "C", "C", "C", "C", "C", "C", "C", "C", "C", "C", "C", "C", "C", "C", "C", "C", "C", "C", "C", "C", "C", "C", "C", "C", "C", "C", "C", "C", "C", "C", "C", "C", "C", "C", "C", "C", "C", "C", "C", "C", "C", "C", "C", "C", "C", "C", "C", "C", "C", "C", "C", "C", "C", "C", "C", "C", "C", "C", "C", "C", "C", "C", "C", "C", "C", "C", "C", "C", "C", "C", "C", "C", "C", "C", "C", "C", "C", "C", "C", "C", "C", "C", "C", "C", "C", "C", "C", "C", "C", "C", "C", "C", "C", "C", "C", "C", "C", "C", "C", "C", "C", "C", "V", "V", "V", "V", "V", "V", "H", "H", "H", "V", "V", "V", "V", "V", "V", "H", "H", "H", "V", "V", "V", "V", "V", "V", "H", "H", "H", "V", "V", "V", "V", "V", "V", "H", "H", "H"], "cartesian_positions_angstrom": [[1.864, 4.988, -11.809], [0.241, 7.53, -11.834], [2.888, 0.15, -11.706], [4.5, 5.006, -11.717], [3.713, 2.487, -11.666], [1.154, 2.539, -11.596], [2.51, 3.578, -11.025], [2.556, 6.23, -10.825], [1.305, 0.882, -10.66], [1.204, 6.282, -9.673], [3.816, 6.3, -9.661], [4.876, 1.213, -9.376], [0.166, 3.823, -9.384], [2.683, 3.839, -9.3], [2.414, 1.218, -9.276], [3.779, 2.519, -8.036], [1.25, 2.522, -8.028], [1.238, 7.438, -7.989], [1.278, 5.155, -7.989], [3.759, 7.44, -7.981], [3.81, 5.147, -7.983], [5.029, 2.514, -7.16], [2.519, 2.517, -7.164], [2.529, 5.042, -7.139], [2.506, 7.548, -7.139], [0.019, 5.042, -7.126], [5.027, 7.547, -7.14], [2.517, 3.783, -6.232], [5.03, 1.253, -6.232], [2.511, 1.25, -6.227], [5.035, 3.779, -6.232], [2.524, 6.294, -6.2], [5.036, 6.298, -6.198], [3.77, 1.252, -5.343], [1.258, 3.773, -5.344], [3.776, 3.773, -5.351], [1.252, 1.267, -5.347], [3.784, 6.292, -5.333], [1.262, 6.296, -5.335], [1.251, 2.52, -4.45], [3.77, 2.509, -4.455], [3.782, -0.003, -4.445], [3.778, 5.034, -4.446], [1.261, 5.029, -4.449], [1.266, 0.01, -4.448], [2.518, 0.0, -3.561], [2.518, 2.518, -3.561], [2.518, 5.036, -3.561], [0.0, 0.0, -3.561], [0.0, 2.518, -3.561], [0.0, 5.036, -3.561], [2.518, 1.259, -2.67], [2.518, 3.777, -2.67], [2.518, 6.294, -2.67], [0.0, 1.259, -2.67], [0.0, 3.777, -2.67], [5.036, 6.294, -2.67], [3.777, 6.294, -1.78], [3.777, 1.259, -1.78], [3.777, 3.777, -1.78], [1.259, 6.294, -1.78], [1.259, 1.259, -1.78], [1.259, 3.777, -1.78], [3.777, 7.553, -0.89], [3.777, 2.518, -0.89], [3.777, 5.036, -0.89], [1.259, 7.553, -0.89], [1.259, 2.518, -0.89], [1.259, 5.036, -0.89], [0.0, 5.036, 0.0], [0.0, 0.0, 0.0], [0.0, 2.518, 0.0], [2.518, 5.036, 0.0], [2.518, 0.0, 0.0], [2.518, 2.518, 0.0], [0.0, 6.294, 0.89], [0.0, 1.259, 0.89], [0.0, 3.777, 0.89], [2.518, 6.294, 0.89], [2.518, 1.259, 0.89], [2.518, 3.777, 0.89], [1.259, 3.777, 1.78], [1.259, 6.294, 1.78], [1.259, 1.259, 1.78], [3.777, 3.777, 1.78], [3.777, 6.294, 1.78], [3.777, 1.259, 1.78], [1.259, 5.036, 2.67], [1.259, 7.553, 2.67], [1.259, 2.518, 2.67], [3.777, 5.036, 2.67], [3.777, 7.553, 2.67], [3.777, 2.518, 2.67], [2.518, 2.518, 3.561], [2.518, 5.036, 3.561], [2.518, 0.0, 3.561], [5.036, 2.518, 3.561], [5.036, 5.036, 3.561], [5.036, 0.0, 3.561], [2.516, 3.784, 4.448], [0.002, 3.773, 4.442], [2.524, 1.25, 4.463], [5.037, 1.262, 4.459], [2.511, 6.293, 4.463], [-0.008, 6.297, 4.46], [1.256, 3.777, 5.313], [3.776, 3.774, 5.312], [3.784, 1.258, 5.344], [1.264, 1.269, 5.346], [3.769, 6.292, 5.342], [1.252, 6.287, 5.342], [3.789, 2.525, 6.246], [1.254, 5.023, 6.241], [3.761, 5.024, 6.248], [1.257, 2.531, 6.242], [3.78, 7.553, 6.289], [1.258, -0.0, 6.276], [2.496, 4.909, 7.095], [5.025, 4.907, 7.088], [2.527, 2.65, 7.088], [0.015, 2.65, 7.095], [2.512, 7.553, 7.164], [0.006, 7.555, 7.166], [3.814, 1.338, 8.358], [3.706, 6.184, 8.373], [1.184, 6.172, 8.41], [1.349, 1.381, 8.406], [2.533, 3.783, 8.8], [0.013, 3.776, 8.804], [1.312, 7.544, 9.526], [4.958, 2.008, 9.607], [3.774, 6.525, 10.092], [0.018, 0.004, 10.748], [1.796, 5.048, 10.824], [3.399, 2.466, 10.796], [2.592, 0.096, 10.779], [4.369, 5.061, 10.864], [0.998, 2.608, 10.937], [4.28, 3.573, 11.822], [0.953, 1.03, 11.758], [2.437, 6.282, 11.872], [4.418, 1.189, 12.99], [1.057, 6.228, 13.023], [2.773, 3.723, 13.034], [2.01, 1.317, 13.115], [3.693, 6.321, 13.076], [0.35, 3.818, 13.147], [3.593, 4.855, 14.069], [0.316, 2.258, 14.039], [1.907, 7.359, 14.032], [3.844, 2.402, 15.258], [0.44, -0.126, 15.224], [2.148, 4.92, 15.271], [1.427, 2.531, 15.373], [3.067, 0.008, 15.316], [4.753, 5.012, 15.358], [2.851, 6.125, 16.305], [4.684, 3.507, 16.328], [1.349, 0.968, 16.248]]}, "structure_relaxed_in_r2scan": {"lattice_angstrom": [[5.035, 0.0, 0.0], [0.0, 7.553, 0.0], [-0.503, 1.257, 29.211]], "species": ["V", "V", "V", "V", "V", "V", "H", "H", "H", "V", "V", "V", "V", "V", "V", "C", "C", "C", "C", "C", "C", "C", "C", "C", "C", "C", "C", "C", "C", "C", "C", "C", "C", "C", "C", "C", "C", "C", "C", "C", "C", "C", "C", "C", "C", "C", "C", "C", "C", "C", "C", "C", "C", "C", "C", "C", "C", "C", "C", "C", "C", "C", "C", "C", "C", "C", "C", "C", "C", "C", "C", "C", "C", "C", "C", "C", "C", "C", "C", "C", "C", "C", "C", "C", "C", "C", "C", "C", "C", "C", "C", "C", "C", "C", "C", "C", "C", "C", "C", "C", "C", "C", "C", "C", "C", "C", "C", "C", "C", "C", "C", "C", "C", "C", "C", "C", "C", "C", "C", "C", "C", "C", "C", "V", "V", "V", "V", "V", "V", "H", "H", "H", "V", "V", "V", "V", "V", "V", "H", "H", "H", "V", "V", "V", "V", "V", "V", "H", "H", "H", "V", "V", "V", "V", "V", "V", "H", "H", "H"], "cartesian_positions_angstrom": [[1.841, 4.993, -11.803], [0.22, 7.518, -11.801], [2.854, 0.108, -11.685], [4.48, 5.012, -11.713], [3.674, 2.482, -11.64], [1.13, 2.516, -11.607], [2.446, 3.56, -11.04], [2.533, 6.196, -10.808], [1.288, 0.906, -10.665], [1.172, 6.275, -9.668], [3.78, 6.283, -9.637], [4.895, 1.219, -9.417], [0.106, 3.809, -9.421], [2.624, 3.828, -9.344], [2.434, 1.234, -9.324], [3.77, 2.51, -8.042], [1.247, 2.517, -8.035], [1.227, 7.474, -8.005], [1.27, 5.1, -8.0], [3.756, 7.48, -8.004], [3.801, 5.083, -7.997], [5.027, 2.508, -7.159], [2.509, 2.512, -7.156], [2.527, 5.022, -7.146], [2.499, 7.546, -7.148], [0.009, 5.024, -7.139], [5.016, 7.558, -7.144], [2.519, 3.775, -6.226], [5.027, 1.25, -6.225], [2.506, 1.247, -6.232], [5.039, 3.77, -6.236], [2.524, 6.284, -6.221], [5.036, 6.29, -6.224], [3.765, 1.259, -5.343], [1.255, 3.774, -5.346], [3.782, 3.774, -5.349], [1.254, 1.262, -5.341], [3.784, 6.29, -5.342], [1.26, 6.292, -5.346], [1.259, 2.521, -4.449], [3.774, 2.519, -4.453], [3.777, -0.002, -4.449], [3.777, 5.029, -4.449], [1.259, 5.032, -4.45], [1.259, -0.001, -4.45], [2.518, 0.0, -3.561], [2.518, 2.518, -3.561], [2.518, 5.036, -3.561], [0.0, 0.0, -3.561], [0.0, 2.518, -3.561], [0.0, 5.036, -3.561], [2.518, 1.259, -2.67], [2.518, 3.777, -2.67], [2.518, 6.294, -2.67], [0.0, 1.259, -2.67], [0.0, 3.777, -2.67], [5.036, 6.294, -2.67], [3.777, 6.294, -1.78], [3.777, 1.259, -1.78], [3.777, 3.777, -1.78], [1.259, 6.294, -1.78], [1.259, 1.259, -1.78], [1.259, 3.777, -1.78], [3.777, 7.553, -0.89], [3.777, 2.518, -0.89], [3.777, 5.036, -0.89], [1.259, 7.553, -0.89], [1.259, 2.518, -0.89], [1.259, 5.036, -0.89], [0.0, 5.036, 0.0], [0.0, 0.0, 0.0], [0.0, 2.518, 0.0], [2.518, 5.036, 0.0], [2.518, 0.0, 0.0], [2.518, 2.518, 0.0], [0.0, 6.294, 0.89], [0.0, 1.259, 0.89], [0.0, 3.777, 0.89], [2.518, 6.294, 0.89], [2.518, 1.259, 0.89], [2.518, 3.777, 0.89], [1.259, 3.777, 1.78], [1.259, 6.294, 1.78], [1.259, 1.259, 1.78], [3.777, 3.777, 1.78], [3.777, 6.294, 1.78], [3.777, 1.259, 1.78], [1.259, 5.036, 2.67], [1.259, 7.553, 2.67], [1.259, 2.518, 2.67], [3.777, 5.036, 2.67], [3.777, 7.553, 2.67], [3.777, 2.518, 2.67], [2.518, 2.518, 3.561], [2.518, 5.036, 3.561], [2.518, 0.0, 3.561], [5.036, 2.518, 3.561], [5.036, 5.036, 3.561], [5.036, 0.0, 3.561], [2.519, 3.778, 4.449], [-0.002, 3.776, 4.449], [2.514, 1.258, 4.456], [5.038, 1.26, 4.461], [2.513, 6.295, 4.46], [0.0, 6.296, 4.456], [1.258, 3.774, 5.321], [3.776, 3.774, 5.326], [3.775, 1.26, 5.34], [1.261, 1.27, 5.35], [3.775, 6.294, 5.341], [1.254, 6.288, 5.348], [3.781, 2.52, 6.252], [1.253, 5.026, 6.248], [3.768, 5.032, 6.246], [1.263, 2.528, 6.257], [3.777, 7.555, 6.274], [1.257, 0.002, 6.275], [2.507, 4.939, 7.105], [5.022, 4.928, 7.106], [2.526, 2.619, 7.114], [0.008, 2.617, 7.115], [2.516, 7.559, 7.161], [-0.002, 7.555, 7.163], [3.8, 1.325, 8.408], [3.74, 6.193, 8.395], [1.217, 6.175, 8.399], [1.324, 1.346, 8.457], [2.562, 3.784, 8.805], [0.051, 3.783, 8.819], [1.346, 7.475, 9.542], [4.966, 1.64, 9.746], [3.785, 6.5, 10.091], [0.036, -0.013, 10.72], [1.789, 5.028, 10.82], [3.429, 2.468, 10.779], [2.619, 0.09, 10.751], [4.381, 5.028, 10.847], [1.008, 2.587, 10.9], [4.203, 3.559, 11.877], [0.845, 1.031, 11.823], [2.405, 6.296, 11.854], [4.409, 1.209, 12.982], [1.057, 6.252, 13.0], [2.757, 3.733, 13.018], [2.014, 1.315, 13.08], [3.696, 6.342, 13.029], [0.361, 3.831, 13.099], [3.44, 4.926, 14.088], [0.176, 2.305, 14.078], [1.796, 7.393, 14.083], [3.784, 2.479, 15.248], [0.372, -0.059, 15.21], [2.067, 4.972, 15.257], [1.368, 2.58, 15.319], [3.02, 0.077, 15.294], [4.679, 5.077, 15.303], [2.724, 6.206, 16.284], [4.475, 3.646, 16.35], [1.196, 1.05, 16.268]]}}], "notes_on_the_results": {"notes": ["the search could add or remove atoms at the chemical potentials given, as if from a reservoir, and the interface energy includes what that gained; had the two crystals been their only source, with pure elements left over, the same cells would give 3.28 J/m², or less if those elements reacted in turn"]}, "run_times": ["structure search with the learned potential PET-MAD, 5 runs (106 to 231 atoms): 742 to 2,102 s each on 16 vCPUs (AMD EPYC).", "r²SCAN relaxation in our DFT code, 2 runs (159 to 170 atoms): 388 to 495 s each on 16 vCPUs (AMD EPYC).", "r²SCAN single point in our DFT code, 2 runs (159 to 170 atoms): 117 to 123 s each on 16 vCPUs (AMD EPYC, Intel Xeon).", "structure search with the learned potential PET-MAD (156 atoms): 1,310 s on 16 vCPUs (Intel Xeon).", "r²SCAN relaxation of a contact's cell in our DFT code (156 atoms): 234 s on 16 vCPUs (AMD EPYC).", "r²SCAN single point of a contact's cell in our DFT code (156 atoms): 51 s on 16 vCPUs (AMD EPYC).", "r²SCAN single point of the bulk semiconductor in our DFT code (2 atoms): 8 s on 16 vCPUs (Intel Xeon).", "r²SCAN single points of the bulk references in our DFT code, 4 runs (1 to 3 atoms): 3 to 8 s each on 8 vCPUs (AMD EPYC, Intel Xeon)."]}